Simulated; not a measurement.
{"formula": "Sc2FeIr5B2", "space_group": "P4/mbm", "property": "Mössbauer parameters", "of": {"nucleus": "193Ir"}, "method": {"name": "r²SCAN", "program": "dft", "known_error": "These runs use the DFT code's usual PAW data, as the ground state did."}, "notes": ["The hyperfine field rests on the calculated magnetic order, leaves out its orbital and dipolar parts, which can be as large, and isn't given as a value. It has hardly been tested at this nucleus, and may be several times off.", "Spin–orbit coupling is left out, which can move the gradients at and beside Ir. In our tests it moved some heavy elements' by next to nothing, and Bi's in Bi₂Se₃ by over half.", "The gradients are those of the magnetic state, whose order, uneven filling of the orbitals or slight distortion can give a site a gradient or an asymmetry that the structure's symmetry forbids.", "Where the asymmetry is near 1, the signs and Vzz's axis say little.", "The line was fitted to shifts from −2.26 to +0.26 mm/s, so one outside that range may be further off.", "The remaining notes are on the crystal's structure and ground state.", "r²SCAN can give a metal moments that are too large, or that the real one lacks, and can choose the wrong order."], "structure": {"cell": {"a": 9.356, "c": 3.035}, "sites": [["Sc", "4g", 0.1765, 0.6765, 0], ["Fe", "2a", 0, 0, 0], ["Ir", "2c", 0, 0.5, 0.5], ["Ir", "8j", 0.0696, 0.2158, 0.5], ["B", "4g", 0.375, 0.875, 0]], "relaxed_in": "r²SCAN", "starting_structure": "a measured one from the Crystallography Open Database"}, "values": {"sites": {"Ir1": {"isomer_shift_mm_per_s": 0.28, "quadrupole_splitting_mm_per_s": 3.11, "Vzz_1e21_V_per_m2": 19.0, "asymmetry": 0.63, "Vzz_axis": "along c", "contact_hyperfine_field_T": null}, "Ir2": {"isomer_shift_mm_per_s": 0.09, "quadrupole_splitting_mm_per_s": -1.33, "Vzz_1e21_V_per_m2": -7.75, "asymmetry": 0.84, "Vzz_axis": "at right angles to c", "contact_hyperfine_field_T": null}}, "mean_isomer_shift_mm_per_s": 0.13}, "ground_state": {"method": "r²SCAN", "program": "dft", "energy_above_hull_meV_per_atom": 0, "magnetic_order": "ferromagnetic"}, "notes_on_the_results": {"notes": ["The parameters are for atoms at rest. Velocities are for the γ ray of 73 keV. The splitting has the sign of eQVzz, for the ground level's tabulated quadrupole moment Q of +751 mb (Stone, IAEA, INDC(NDS)-0833, 2021). A site's number counts its element's sites in the structure's order.", "At Ir1 the calculation gives a contact hyperfine field of +13.1 T, counted as positive along the crystal's net spin moment.", "At Ir2 the calculation gives a contact hyperfine field of −40.8 T, counted as positive along the crystal's net spin moment.", "By Löwdin's projections in the DFT code, Ir1's d orbitals hold 7.89 electrons, and dxy + dx²−y² − (dxz + dyz)/2 − dz² is +0.08, with z along the axis of Vzz; Ir2's d orbitals hold 7.98 electrons, and dxy + dx²−y² − (dxz + dyz)/2 − dz² is +0.09, with z along the axis of Vzz. These counts move charge from anions to cations, so they compare only between sites with like neighbours, and to about 0.03 electron. A positive imbalance makes Vzz more positive, but uneven p orbitals, which aren't counted, often outweigh it.", "The isomer shift is against Ir metal, from the density at the nucleus by a straight line that is fitted to the measured shifts of 7 sites. So few sites make the known error itself unsure, and five of them are complex ions, which we calculated in salts of our own choice."]}, "run_times": {"this_property": ["r²SCAN single point with electric field gradients (20 atoms, 700 k-points, spin-polarised): 2.5 min on 16 vCPUs (Intel Xeon).", "r²SCAN single point with electric field gradients on a coarser k-mesh as a check (20 atoms, 324 k-points, spin-polarised): 2.5 min on 4 vCPUs (Intel Xeon).", "r²SCAN single point (20 atoms, 320 k-points, spin-polarised): 56 s on 16 vCPUs (AMD EPYC).", "Together these used 65 vCPU-minutes."]}}